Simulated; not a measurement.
{"formula": "AsPO4", "space_group": "P2_1/m", "property": "infrared spectrum", "method": {"name": "r²SCAN+rVV10, from the harmonic vibrations at Γ and the Born charges, with the response to a field in r²SCAN", "program": "dft", "known_error": "In our tests of r²SCAN on 200 measured infrared and Raman lines of 41 crystals, half of the frequencies were within 1.6% and nine in ten within 7%, soft ones worst, but no intensity was compared with a measurement."}, "notes": ["By symmetry, the optical modes are 11Ag + 7Bg, seen in Raman spectra alone; and 6Au + 9Bu, seen in infrared spectra alone.", "Only a few kinds of bond are examined in naming a mode's motion, so it may also stretch others.", "The lines are at their harmonic, transverse frequencies, and a negative one is imaginary. Stability away from Γ wasn't calculated. Intensities are areas, averaged over directions and for a mole of the formula as it's written. A relative one has the largest as 100, and is null where symmetry forbids the line. Brackets give the direction of the field that is absorbed. Only the main shares of the kinetic energy are given.", "The remaining notes are on the crystal's structure and ground state.", "The gap in r²SCAN+rVV10 is typically 20 to 30% too narrow, by our tests."], "caution": "Some of these results are doubtful; see the notes after them.", "structure": {"cell": {"a": 4.553, "b": 6.55, "c": 5.065, "beta": 92.39}, "sites": [["As", "2e", 0.2092, 0.25, 0.2105], ["P", "2e", 0.717, 0.25, 0.6139], ["O", "2e", 0.3774, 0.25, 0.5465], ["O", "2e", 0.8421, 0.25, 0.3291], ["O", "4f", 0.1958, 0.5627, 0.2279]], "relaxed_in": "r²SCAN+rVV10", "starting_structure": "a calculated one from the Open Quantum Materials Database"}, "values": {"infrared_active_lines": 15, "strongest_line_cm-1": null, "as_calculated_for_the_unstable_structure": {"strongest_line_cm-1": 1062, "its_intensity_km_per_mol": 1924, "total_intensity_km_per_mol": 6196, "highest_polar_longitudinal_frequency_cm-1": 1230, "lines": [{"frequency_cm-1": -73, "symmetry": "Au (∥ b)", "relative_intensity": 58, "raman_active": false, "kinetic_energy": "As 49%, O 45%", "motion": "stretches As–O"}, {"frequency_cm-1": -15, "symmetry": "Bg", "relative_intensity": null, "raman_active": true, "kinetic_energy": "As 62%, O 38%"}, {"frequency_cm-1": 89, "symmetry": "Bg", "relative_intensity": null, "raman_active": true, "kinetic_energy": "O 93%", "motion": "turns PO₄ groups"}, {"frequency_cm-1": 124, "symmetry": "Ag", "relative_intensity": null, "raman_active": true, "kinetic_energy": "As 52%, O 29%, P 19%"}, {"frequency_cm-1": 154, "symmetry": "Bg", "relative_intensity": null, "raman_active": true, "kinetic_energy": "O 68%, As 28%", "motion": "turns PO₄ groups"}, {"frequency_cm-1": 155, "symmetry": "Ag", "relative_intensity": null, "raman_active": true, "kinetic_energy": "As 42%, O 40%, P 19%", "motion": "shifts PO₄ groups"}, {"frequency_cm-1": 173, "symmetry": "Ag", "relative_intensity": null, "raman_active": true, "kinetic_energy": "O 65%, As 31%"}, {"frequency_cm-1": 223, "symmetry": "Au (∥ b)", "relative_intensity": 0, "raman_active": false, "kinetic_energy": "O 100%", "motion": "turns PO₄ groups"}, {"frequency_cm-1": 232, "symmetry": "Bg", "relative_intensity": null, "raman_active": true, "kinetic_energy": "O 71%, P 28%", "motion": "shifts PO₄ groups"}, {"frequency_cm-1": 244, "symmetry": "Bu (⊥ b)", "relative_intensity": 3, "raman_active": false, "kinetic_energy": "O 77%, As 20%", "motion": "turns PO₄ groups"}, {"frequency_cm-1": 254, "symmetry": "Ag", "relative_intensity": null, "raman_active": true, "kinetic_energy": "O 52%, As 33%"}, {"frequency_cm-1": 267, "symmetry": "Bu (⊥ b)", "relative_intensity": 14, "raman_active": false, "kinetic_energy": "As 48%, O 43%"}, {"frequency_cm-1": 280, "symmetry": "Au (∥ b)", "relative_intensity": 0, "raman_active": false, "kinetic_energy": "O 94%", "motion": "turns PO₄ groups"}, {"frequency_cm-1": 334, "symmetry": "Au (∥ b)", "relative_intensity": 0, "raman_active": false, "kinetic_energy": "O 100%", "motion": "bends PO₄ groups"}, {"frequency_cm-1": 388, "symmetry": "Bg", "relative_intensity": null, "raman_active": true, "kinetic_energy": "O 98%", "motion": "bends PO₄ groups"}, {"frequency_cm-1": 421, "symmetry": "Bu (⊥ b)", "relative_intensity": 6, "raman_active": false, "kinetic_energy": "O 63%, As 27%"}, {"frequency_cm-1": 429, "symmetry": "Ag", "relative_intensity": null, "raman_active": true, "kinetic_energy": "O 67%, As 26%"}, {"frequency_cm-1": 475, "symmetry": "Au (∥ b)", "relative_intensity": 0, "raman_active": false, "kinetic_energy": "O 71%, P 28%", "motion": "bends PO₄ groups"}, {"frequency_cm-1": 479, "symmetry": "Bu (⊥ b)", "relative_intensity": 4, "raman_active": false, "kinetic_energy": "O 75%, P 21%", "motion": "bends PO₄ groups"}, {"frequency_cm-1": 492, "symmetry": "Ag", "relative_intensity": null, "raman_active": true, "kinetic_energy": "O 80%", "motion": "bends PO₄ groups"}, {"frequency_cm-1": 535, "symmetry": "Bg", "relative_intensity": null, "raman_active": true, "kinetic_energy": "O 81%, P 17%", "motion": "bends PO₄ groups"}, {"frequency_cm-1": 591, "symmetry": "Ag", "relative_intensity": null, "raman_active": true, "kinetic_energy": "O 66%, P 29%", "motion": "bends PO₄ groups"}, {"frequency_cm-1": 594, "symmetry": "Bu (⊥ b)", "relative_intensity": 4, "raman_active": false, "kinetic_energy": "O 64%, P 30%", "motion": "bends PO₄ groups"}, {"frequency_cm-1": 637, "symmetry": "Ag", "relative_intensity": null, "raman_active": true, "kinetic_energy": "O 71%, P 26%", "motion": "bends PO₄ groups"}, {"frequency_cm-1": 646, "symmetry": "Bu (⊥ b)", "relative_intensity": 15, "raman_active": false, "kinetic_energy": "O 71%, P 25%", "motion": "bends PO₄ groups"}, {"frequency_cm-1": 886, "symmetry": "Ag", "relative_intensity": null, "raman_active": true, "kinetic_energy": "O 69%, P 31%", "motion": "stretches P–O antisymmetrically"}, {"frequency_cm-1": 888, "symmetry": "Bu (⊥ b)", "relative_intensity": 70, "raman_active": false, "kinetic_energy": "O 68%, P 32%", "motion": "stretches P–O antisymmetrically"}, {"frequency_cm-1": 949, "symmetry": "Ag", "relative_intensity": null, "raman_active": true, "kinetic_energy": "O 82%, P 17%", "motion": "stretches P–O"}, {"frequency_cm-1": 966, "symmetry": "Bu (⊥ b)", "relative_intensity": 13, "raman_active": false, "kinetic_energy": "O 95%", "motion": "stretches P–O"}, {"frequency_cm-1": 1062, "symmetry": "Au (∥ b)", "relative_intensity": 100, "raman_active": false, "kinetic_energy": "O 52%, P 47%", "motion": "stretches P–O antisymmetrically"}, {"frequency_cm-1": 1075, "symmetry": "Ag", "relative_intensity": null, "raman_active": true, "kinetic_energy": "O 79%, P 21%", "motion": "stretches P–O"}, {"frequency_cm-1": 1084, "symmetry": "Bg", "relative_intensity": null, "raman_active": true, "kinetic_energy": "O 50%, P 49%", "motion": "stretches P–O antisymmetrically"}, {"frequency_cm-1": 1134, "symmetry": "Bu (⊥ b)", "relative_intensity": 33, "raman_active": false, "kinetic_energy": "O 68%, P 31%", "motion": "stretches P–O antisymmetrically"}]}}, "ground_state": {"method": "r²SCAN+rVV10", "program": "dft", "energy_above_hull_meV_per_atom": 23, "magnetic_order": "none"}, "notes_on_the_results": {"notes": ["No line or strength counts as a value, since the structure is unstable.", "The Born charges, as means over directions and each element's atoms, are 3.93 for As, 3.96 for P and −1.97 for O. A line's dipole needn't follow from the mean Born charges, since their principal values run from 2.70 to 5.67 for As and from −4.06 to −0.96 for O.", "An imaginary frequency means that in r²SCAN+rVV10 the crystal would distort along that vibration. Moving the atoms along the vibration at 73i cm⁻¹ would lower the space group to P2_1.", "The remaining notes are on the crystal's structure and ground state.", "The crystal lies 23 meV per atom above another structure of this formula, a measured one (COD 9009805) in space group Pnma."]}, "run_times": {"this_property": ["r²SCAN+rVV10 finite-difference Γ-point phonons with their ground state (12 atoms, 60 k-points): 59 s on 16 vCPUs (Intel Xeon).", "r²SCAN DFPT permittivity and Born charges with their ground state (12 atoms, 60 k-points, further k-points of its own for the field's response): 21 s on 16 vCPUs (AMD EPYC).", "Together these used 21 vCPU-minutes."]}}